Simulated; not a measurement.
{"material": "LaPt", "structure_type": "space group Cmcm", "space_group": "Cmcm (63)", "method": "Plane-wave PAW DFT, on a perfect, fully ordered crystal. r²SCAN, PBEsol and RPBE each relaxed it at 0 K within its space group, and searched its primitive cell for a lower electronic or magnetic state. Each keeps its own lattice. The main method is r²SCAN, whose lattice and moments any further method takes, with no such search. Spin–orbit coupling is left out unless it's named. The linearised Boltzmann equation was solved with harmonic phonons and their couplings from density-functional perturbation theory. It leaves out thermal expansion, anharmonicity, defects, and scattering by other electrons or by spins. A mean resistivity is that of the mean conductivity. A mean free path is the Fermi surface's ρλ over the resistivity, unless it's weighted by the current.", "lab_check": "This method missed its lab check. At room temperature the main method differed from the measured phonon-limited resistivities of 10 compounds by a factor of 1.6 on average (7 too low). Studies of one compound can differ by 70%. It differed from 16 less certain values, most of which include defects' resistance, by a factor of 1.9 on average (15 too low).", "conventional_cell_by_method": {"r²SCAN": {"a_A": 3.9894, "b_A": 11.1958, "c_A": 4.5333}, "PBEsol": {"a_A": 3.9418, "b_A": 10.9898, "c_A": 4.4966}, "RPBE": {"a_A": 4.0332, "b_A": 11.2927, "c_A": 4.6159}}, "primitive_cell_in_r²SCAN": {"vectors_A": [[1.9947, -5.5979, 0.0], [1.9947, 5.5979, 0.0], [0.0, 0.0, 4.5333]], "fractional_sites": [["La", 0.8647, 0.1353, 0.25], ["La", 0.1353, 0.8647, 0.75], ["Pt", 0.5919, 0.4081, 0.25], ["Pt", 0.4081, 0.5919, 0.75]]}, "by_method": {"r²SCAN": {"resistivity_uohm_cm": {"295 K": {"along a": 19.5, "along b": 25.4, "along c": 14.0, "mean": 18.5}, "373 K": {"along a": 24.9, "along b": 32.4, "along c": 17.8, "mean": 23.6}, "673 K": {"along a": 45.3, "along b": 58.7, "along c": 32.8, "mean": 43.1}}, "at_295_K": {"mean_free_path_nm": {"along a": 5.89, "along b": 5.95, "along c": 6.1}, "current_weighted_mean_free_path_nm": {"along a": 6.51, "along b": 6.45, "along c": 6.45}}, "on_the_0_K_Fermi_surface": {"electron_phonon_coupling": 0.463, "transport_coupling": {"along a": 0.452, "along b": 0.454, "along c": 0.434}, "log_mean_phonon_meV": 8.33, "squared_plasma_energy_eV2": {"along a": 27.3, "along b": 21.0, "along c": 36.7}}}, "PBEsol": {"resistivity_uohm_cm": {"295 K": {"along a": 16.3, "along b": 21.6, "along c": 11.7, "mean": 15.5}, "373 K": {"along a": 20.8, "along b": 27.4, "along c": 14.9, "mean": 19.8}, "673 K": {"along a": 38.4, "along b": 49.7, "along c": 27.6, "mean": 36.4}}, "at_295_K": {"mean_free_path_nm": {"along a": 6.91, "along b": 7.12, "along c": 7.16}, "current_weighted_mean_free_path_nm": {"along a": 7.54, "along b": 7.64, "along c": 7.43}}, "on_the_0_K_Fermi_surface": {"electron_phonon_coupling": 0.403, "transport_coupling": {"along a": 0.389, "along b": 0.387, "along c": 0.374}, "log_mean_phonon_meV": 8.53, "squared_plasma_energy_eV2": {"along a": 27.8, "along b": 20.8, "along c": 37.6}}}, "RPBE": {"resistivity_uohm_cm": {"295 K": {"along a": 17.7, "along b": 23.5, "along c": 12.7, "mean": 16.9}, "373 K": {"along a": 22.6, "along b": 30.0, "along c": 16.2, "mean": 21.5}, "673 K": {"along a": 41.9, "along b": 54.7, "along c": 30.3, "mean": 39.9}}, "at_295_K": {"mean_free_path_nm": {"along a": 6.83, "along b": 7.2, "along c": 7.06}, "current_weighted_mean_free_path_nm": {"along a": 7.41, "along b": 7.7, "along c": 7.31}}, "on_the_0_K_Fermi_surface": {"electron_phonon_coupling": 0.377, "transport_coupling": {"along a": 0.366, "along b": 0.36, "along c": 0.353}, "log_mean_phonon_meV": 8.08, "squared_plasma_energy_eV2": {"along a": 24.5, "along b": 18.0, "along c": 33.1}}}, "r²SCAN with spin–orbit coupling": {"resistivity_uohm_cm": {"295 K": {"along a": 21.5, "along b": 33.9, "along c": 15.9, "mean": 21.6}, "373 K": {"along a": 27.3, "along b": 42.8, "along c": 20.2, "mean": 27.4}, "673 K": {"along a": 49.4, "along b": 75.6, "along c": 36.7, "mean": 49.4}}, "at_295_K": {"mean_free_path_nm": {"along a": 5.49, "along b": 5.91, "along c": 5.82}, "current_weighted_mean_free_path_nm": {"along a": 6.19, "along b": 6.42, "along c": 6.22}}, "on_the_0_K_Fermi_surface": {"electron_phonon_coupling": 0.46, "transport_coupling": {"along a": 0.455, "along b": 0.442, "along c": 0.431}, "log_mean_phonon_meV": 8.49, "squared_plasma_energy_eV2": {"along a": 24.6, "along b": 15.1, "along c": 31.8}}}}, "mean_resistivity_at_295_K": {"range_across_methods_as_percent_of_their_mean": 33.0, "over_copper's_in_the_same_functional": {"r²SCAN": 11.1, "PBEsol": 9.58, "RPBE": 9.04, "r²SCAN with spin–orbit coupling": 13.0}}, "convergence_in_r²SCAN_at_295_K": {"meshes": {"electrons": [16, 16, 12], "phonons": [4, 4, 3], "scattering": [16, 16, 12]}, "compared_with": "only a scattering mesh of half the divisions", "largest_change_of_the_resistivity_along_an_axis_percent": -0.5}, "run_times": ["r²SCAN relaxation of the crystal, with a search for lower electronic states, in the DFT code (4 atoms): 151 s on 32 vCPUs (AMD EPYC).", "PBEsol relaxation of the crystal, with a search for lower electronic states, in the DFT code (4 atoms): 121 s on 32 vCPUs (AMD EPYC 9755).", "RPBE relaxation of the crystal, with a search for lower electronic states, in the DFT code (4 atoms): 117 s on 32 vCPUs (AMD EPYC 9755).", "r²SCAN phonons and phonon-limited resistivity, in the DFT code, 2 runs (4 atoms): 134 to 157 s each on one H100.", "PBEsol phonons and phonon-limited resistivity, in the DFT code (4 atoms): 87 s on one H100.", "RPBE phonons and phonon-limited resistivity, in the DFT code, 2 runs (4 atoms): 762 to 844 s each on 32 vCPUs (AMD EPYC, Intel Xeon).", "r²SCAN with spin–orbit coupling phonons and phonon-limited resistivity, in the DFT code, 2 runs (4 atoms): 20,368 to 21,267 s each on 32 vCPUs (AMD EPYC 9755).", "PBEsol phonons and phonon-limited resistivity, in the DFT code (4 atoms): 1,701 s on 32 vCPUs (Intel Xeon)."]}